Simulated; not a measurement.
{"formula": "SrNiTeO6", "space_group": "P312", "property": "band gap", "method": {"name": "HSE06, without phonons or spin–orbit coupling, but for the values that name the coupling", "program": "dft", "known_error": "In our tests on eight compounds of Cr, Fe, Co or Ni without moments, HSE06's gap was always wider than the measured one, by 0.5 to 2.3 eV, about as much as it lay above plain r²SCAN's."}, "notes": ["If this gap lies between the filled and the empty d levels of Ni, HSE06 may overstate it, since in pyrite it sets such levels over 1 eV farther apart than GW does (Zhang and Jiang, 2021, Front. Chem. 9, 747972).", "HSE06's band edges were sought on its k-mesh, at points where the ground state's bands lie at or near their edges, and where its own levels pointed to a narrower gap. So a place that symmetry doesn't fix is usually taken from those bands, and is only rough.", "Coordinates of k are in the reciprocal axes of the conventional cell."], "values": {"band_gap_eV": 3.21, "gap_type": "indirect", "valence_top_at": "M", "conduction_bottom_at": "near k = (0.66, −0.32, 0.18)", "least_direct_gap_eV": 3.25, "least_direct_gap_at": "near k = (0.66, −0.33, 0.07)", "band_gap_with_spin_orbit_eV": 3.18}, "structure": {"cell": {"a": 5.012, "c": 5.459}, "sites": [["Sr", "1a", 0, 0, 0], ["Ni", "1d", "1/3", "2/3", 0.5], ["Te", "1f", "2/3", "1/3", 0.5], ["O", "6l", 0.0079, 0.3811, 0.6956]], "relaxed_in": "r²SCAN+U (U = 2.4 eV on Ni)", "starting_structure": "a calculated one from the Alexandria database"}, "ground_state": {"method": "r²SCAN+U", "program": "dft", "energy_above_hull_meV_per_atom": 5, "band_gap_eV": 1.94, "band_gap_with_spin_orbit_eV": 1.92, "magnetic_order": "none"}, "notes_on_the_results": {"notes": ["The gap with spin–orbit coupling is HSE06's, less the 0.03 eV that the coupling takes from the gap in r²SCAN on this structure."]}, "run_times": {"this_property": ["HSE06 single point with band energies (9 atoms, 81 k-points, bands at 6 k-points): 21 s on 16 vCPUs (AMD EPYC).", "r²SCAN single point, 2 runs (9 atoms): 5 s (81 k-points) and 11 s (448 k-points) on 4 vCPUs (AMD EPYC).", "r²SCAN single point with band energies, 3 runs (9 atoms, 81 k-points): from 7 s (bands at 25 k-points) to 13 s (bands at 63 k-points) on 4 vCPUs (AMD EPYC), summing to 31 s.", "r²SCAN+SOC single point with band energies (9 atoms, 81 k-points, with a search for the band edges over many further k-points): 14 s on 16 vCPUs (AMD EPYC).", "Together these used 12 vCPU-minutes.", "Of these, the runs added for a hybrid functional (methods run: HSE06) used 5.6 vCPU-minutes.", "Of these, the runs added for a study of the band edges with spin–orbit coupling (methods run: r²SCAN, r²SCAN+SOC) used 6.9 vCPU-minutes.", "A calculation may also rest on runs that weren't added for it."]}}